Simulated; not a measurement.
{"formula": "Ti2Se3", "space_group": "R-3", "property": "band gap", "method": {"name": "HSE06, without phonons or spin–orbit coupling", "program": "dft", "known_error": "In our tests on 44 magnetic insulators of 3d metals, HSE06 missed the measured gap, mostly an edge of absorption, by 0.7 eV on average, and was usually too wide."}, "notes": ["The least direct gap is taken within one spin.", "HSE06's band edges were sought on its k-mesh, at points where the ground state's bands lie at or near their edges, and where its own levels pointed to a narrower gap. So a place that symmetry doesn't fix is usually taken from those bands, and is only rough.", "HSE06 can hold up moments and open a false gap in a compound that is really a metal, as many with one d electron or a mixed valence are.", "Coordinates of k are in the reciprocal axes of the conventional cell.", "The remaining notes are on the crystal's structure and ground state.", "Without a U, r²SCAN can turn an insulating sulfide or selenide with moments into a metal, as r²SCAN did GaV₄S₈ in our tests, though most such metals had no gap in HSE06 either.", "r²SCAN can give a metal moments that are too large, or that the real one lacks, and can choose the wrong order."], "caution": "Some of these results are doubtful; see the notes after them.", "values": {"band_gap_eV": 0.65, "gap_type": "between opposite spins", "valence_top_at": "near k = (0.02, 0.32, 1.44)", "conduction_bottom_at": "near k = (0.56, −0.44, 0.67)", "least_direct_gap_eV": 0.98, "least_direct_gap_at": "near k = (0.02, 0.32, 1.44)", "sizes_of_the_largest_moments_within_atomic_spheres_μB": {"Ti": 0.82}}, "structure": {"cell": {"a": 6.298, "c": 17.931}, "sites": [["Ti", "3a", 0, 0, 0], ["Ti", "3b", 0, 0, 0.5], ["Ti", "6c", 0, 0, 0.163], ["Se", "18f", 0.0007, 0.3375, 0.9181]], "relaxed_in": "r²SCAN", "starting_structure": "a calculated one from the Alexandria database"}, "ground_state": {"method": "r²SCAN", "program": "dft", "energy_above_hull_meV_per_atom": 3, "band_gap_eV": 0.0, "magnetic_order": "ferromagnetic", "kind_of_order_is_decided_in_this_method": false}, "notes_on_the_results": {"notes": ["The valence top is in the majority spin, and the conduction bottom in the other.", "At their nearest, the two edges' k-points lie 0.22 Å⁻¹ apart.", "HSE06's run for the gap ends with other moments than the ground state's: the moment on one Ti goes from 0.04 to 0.57 μB and some moments are opposed to the others.", "The structure was relaxed as a metal's, since r²SCAN leaves it no gap.", "The remaining notes are on the crystal's structure and ground state.", "The magnetic order is undecided, since the lowest states are too close to rank with confidence."]}, "run_times": {"this_property": ["HSE06 single point with band energies, 3 runs (10 atoms, 81 k-points, spin-polarised): from 96 s (bands at 11 k-points) to 1.9 min (bands at 14 k-points) on 16 vCPUs (AMD EPYC), summing to 5.2 min.", "PBEsol+U single point, 3 runs (10 atoms, 16 k-points, spin-polarised): 7 s to 1.7 min each on 4 vCPUs (AMD EPYC), summing to 2.8 min.", "PBEsol+U search for the lowest filling of the orbitals (10 atoms, 16 k-points, spin-polarised, light settings): 2.7 min on 4 vCPUs (AMD EPYC).", "PBEsol+U single point, 5 runs (10 atoms, 16 k-points, spin-polarised): 14 to 31 s each on 4 vCPUs (AMD EPYC), summing to 1.7 min.", "HSE06 single point with band energies, with its SCF unconverged (10 atoms, 81 k-points, bands at 11 k-points, spin-polarised): 2.6 min on 16 vCPUs (AMD EPYC).", "HSE06 single point with band energies (10 atoms, 81 k-points, bands at 11 k-points, spin-polarised): 33 min on 16 vCPUs (AMD EPYC).", "Together these used 11 vCPU-hours."]}}